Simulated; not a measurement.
{"formula": "CeIr2", "space_group": "Fd-3m", "property": "plasma frequency and Fermi velocity", "method": {"name": "r²SCAN", "program": "The DFT code and BoltzTraP2 26.3.1", "known_error": "In our tests on 28 metals, its plasma frequencies missed the measured ones by 13% in the median and were mostly too high, most of all in the magnets Fe and FeSn, at 1.7 and 2.6 times the measured."}, "notes": ["BoltzTraP2 interpolated the bands from 165 irreducible k-points. The sums over the Fermi surface are at 300 K, without spin–orbit coupling. The plasma frequency is Drude's, unscreened. All electrons are taken to have one mean free path λ, which isn't calculated. Correlations that make electrons heavier are left out.", "These are the figures of the magnetic order that is given, and can change much with that order.", "Where Ce's 4f states lie at the Fermi level, their correlation can make the real velocity and plasma frequency far lower.", "The remaining notes are on the crystal's structure and ground state.", "r²SCAN leaves the 4f electron of trivalent Ce at the Fermi level, which can make an insulator a metal. A partly filled 4f shell has several states in r²SCAN, and a calculation can end in one that is up to 0.1 eV per atom above the lowest."], "caution": "The crystal's structure or ground state is in some doubt; see the notes after the results.", "values": {"plasma_frequency_eV": 2.81, "rms_fermi_velocity_1e5_m_per_s": 2.04, "resistivity_times_mean_free_path_1e-16_ohm_m2": 13.8, "spin_polarisation_of_current_percent": -9}, "structure": {"origin_choice": 2, "cell": {"a": 7.584}, "sites": [["Ce", "8a", 0.125, 0.125, 0.125], ["Ir", "16d", 0.5, 0.5, 0.5]], "relaxed_in": "r²SCAN", "starting_structure": "a calculated one from the Materials Project"}, "ground_state": {"method": "r²SCAN", "program": "dft", "energy_above_hull_meV_per_atom": 0, "magnetic_order": "ferromagnetic", "kind_of_order_is_decided_in_this_method": false}, "notes_on_the_results": {"notes": ["The mean plasma frequency is 1.90 eV for the majority spin and 2.08 eV for the minority spin, which add in squares. In these sums the two spins have 0.66 and 0.66 states per eV and atom, with root-mean-square velocities of 1.96 and 2.13 × 10⁵ m/s. With one relaxation time, the current's spin polarisation is 9%, in favour of the minority spin.", "The remaining notes are on the crystal's structure and ground state.", "The magnetic order is undecided, since the lowest states are too close to rank with confidence. DFT often gives a metal weak moments that the real one lacks, so this one's may not be real."]}, "run_times": {"this_property": ["r²SCAN single point with band energies, 2 runs (6 atoms, 9×9×9 k-mesh, spin-polarised): 1.9 min (bands at 35 k-points) and 3.4 min (bands at 72 k-points) on 4 vCPUs (AMD EPYC).", "r²SCAN single point with band energies, 3 runs (6 atoms, 9×9×9 k-mesh, spin-polarised): from 41 s to 47 s (both of those: bands at 320 k-points) on 16 vCPUs (AMD EPYC), summing to 2.2 min.", "BoltzTraP2, band interpolation and Boltzmann transport, 3 runs (6 atoms, 20 bands): from 9 s (35 irreducible k-points) to 10 s (165 irreducible k-points) on 4 vCPUs (AMD EPYC), summing to 29 s.", "Together these used 58 vCPU-minutes."]}}